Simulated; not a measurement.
{"formula": "LaMgCdGe2", "space_group": "I-4m2", "property": "electric field gradients and quadrupole couplings", "method": {"name": "r²SCAN", "program": "dft", "known_error": "In our tests on 74 crystals, 83 quadrupole couplings of various elements lay typically 10% from the measured ones, and within 25% four times in five, though small ones can be far off."}, "notes": ["The gradients are for atoms at rest. Vzz is the tensor's principal value of largest size. A coupling is the size of eQVzz/h, for the isotope's tabulated quadrupole moment Q (Stone, IAEA, INDC(NDS)-0833, 2021)."], "caution": "Some of these results are doubtful; see the notes after them.", "structure": {"cell": {"a": 4.337, "c": 12.036}, "sites": [["La", "2a", 0, 0, 0], ["Mg", "2c", 0, 0.5, 0.25], ["Cd", "2d", 0, 0.5, 0.75], ["Ge", "4e", 0, 0, 0.3936]], "relaxed_in": "r²SCAN", "starting_structure": "a calculated one from the Alexandria database"}, "values": {"sites": {"La": {"Vzz_1e21_V_per_m2": 5.65, "asymmetry": 0.0, "Vzz_axis": "along c", "isotope": "139La", "quadrupole_coupling_size_MHz": 28.1, "highest_NQR_line_MHz": 6.03}, "Mg": {"Vzz_1e21_V_per_m2": -0.34, "asymmetry": 0.0, "isotope": "25Mg", "quadrupole_coupling_size_MHz": 1.63, "highest_NQR_line_MHz": 0.489}, "Cd": {"Vzz_1e21_V_per_m2": null}, "Ge": {"Vzz_1e21_V_per_m2": 10.7, "asymmetry": 0.71, "isotope": "73Ge", "quadrupole_coupling_size_MHz": 50.6, "highest_NQR_line_MHz": 8.08}}}, "ground_state": {"method": "r²SCAN", "program": "dft", "energy_above_hull_meV_per_atom": 28, "magnetic_order": "none"}, "notes_on_the_results": {"notes": ["In 10²¹ V/m², Vzz comes out as +0.02 (asymmetry 0.00) at Cd. That isn't given as a value, since it changes much with the k-points.", "At Mg and Ge, a coarser mesh of k-points may change the gradient by up to a quarter, or by 0.04 × 10²¹ V/m² where it is small."]}, "run_times": {"this_property": ["r²SCAN single point with electric field gradients (5 atoms, 4,000 k-points): 28 s on 16 vCPUs (Intel Xeon).", "r²SCAN single point with electric field gradients (5 atoms, 1,728 k-points): 23 s on 4 vCPUs (Intel Xeon).", "Together these used 9.0 vCPU-minutes."]}}